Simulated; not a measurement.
{"formula": "YTeAt", "space_group": "Pmmn", "property": "refractive index and optical absorption", "method": {"name": "r²SCAN+rVV10 by independent particles, moved to HSE06's gap, without excitons, local fields, phonons or spin–orbit coupling", "program": "dft", "known_error": "In our tests on 54 crystals with direct gaps over 1.2 eV, it missed the refractive index measured below the gap by 3% on average, while Abbe numbers were about a quarter too high, and absorption near the edge was often only half the measured."}, "notes": ["Local fields would lower the index and the absorption most for light polarised perpendicular to its layers. In our tests on four layered semiconductors, that index less the one within the layers was 0.2 to 0.6 too high, so a large birefringence may be half the real one, and a small one many times too small or of the wrong sign. If p, d or f levels of Te and At form a band edge, spin–orbit coupling mixes them, which can brighten a weak or forbidden transition, though not one that parity forbids, and can shrink the spread between polarisations.", "The onsets share the error of HSE06's gap. We have no test against measurement on compounds of Po or At, and in our tests on 56 of Tl, Pb or Bi, HSE06 without spin–orbit coupling missed the measured gap by 0.5 eV on average, and was usually too wide.", "The remaining notes are on the crystal's structure and ground state.", "Nearly all the compounds of At from which the hull is built are copies of like elements' compounds, so a missing competing phase is likelier than usual.", "Spin–orbit coupling, left out unless a result names it, is strong in At. In our r²SCAN tests it raised four astatides' formation energies by 0.2 eV per At atom, lowered KAtF₄'s by as much, and narrowed the astatides' gaps by up to 0.9 eV.", "The gap in r²SCAN+rVV10 is typically 20 to 30% too narrow, by our tests.", "With spin–orbit coupling a gap in r²SCAN+rVV10 is usually too narrow, so it needn't be nearer the real one than the gap without."], "caution": "Some of these results are doubtful; see the notes after them.", "values": {"refractive_index_at_long_wavelengths": 2.54, "electronic_permittivity": 6.46, "refractive_index_at_589_nm": 2.85, "refractive_index_at_589_nm_by_polarisation": {"along a": 2.86, "along b": 3.0, "along c": 2.67}, "birefringence_at_long_wavelengths": 0.165, "birefringence_at_589_nm": 0.335, "abbe_number": null, "onset_of_direct_absorption_at_1_per_μm_eV": 2.69, "onset_above_band_gap_eV": 0.72, "onset_of_direct_absorption_at_10_per_μm_eV": 2.95, "direct_absorption_at_589_nm_per_μm": 0, "efficiency_of_an_ideal_solar_cell_0.5_μm_thick_by_direct_absorption_percent": 7.1}, "structure": {"origin_choice": 2, "cell": {"a": 4.364, "b": 6.107, "c": 8.859}, "sites": [["Y", "2a", 0.25, 0.25, 0.1295], ["Te", "2b", 0.25, 0.75, 0.115], ["At", "2b", 0.25, 0.75, 0.6179]], "relaxed_in": "r²SCAN+rVV10", "starting_structure": "a guess, made by putting other elements into another crystal's structure, with its cell estimated from like compounds, by learned potentials and a fit to DFT's volumes"}, "ground_state": {"method": "r²SCAN+rVV10", "program": "dft", "energy_above_hull_meV_per_atom": 1, "magnetic_order": "none"}, "notes_on_the_results": {"notes": ["Every transition is moved up by 0.38 eV, which makes the least direct gap 2.04 eV, as in HSE06. The band gap in HSE06 is 1.97 eV, and without phonons nothing is absorbed between the two.", "The transition across r²SCAN+rVV10's least direct gap, at Γ, is forbidden or nearly so: its Kane energy 2|p|²/m is under 0.01 eV. The first transition at that point whose mean Kane energy is 1 eV or more lies 0.63 eV higher.", "Direct absorption that is under 1 per μm, but can still matter in a thick piece, begins at the least direct gap of 2.04 eV.", "Some polarisation reaches 1 per μm at 2.67 eV, and at 2.90 eV all of them do, a spread of 0.24 eV. By axis, it is first reached at 2.75 eV along a, 2.67 eV along b and 2.90 eV along c.", "Up to 9 eV, the mean ε₂, smoothed by 0.1 eV, has peaks of 12 at 3.3 eV and 7.6 at 6.2 eV.", "The mean index rises by 0.3776 from 656 to 486 nm, for an Abbe number of 4.9, which doesn't count, since the crystal absorbs at or near those wavelengths.", "Sunlight (AM1.5G) offers 15.3 mA/cm² above the band gap of 1.97 eV, of which a film 500 nm thick on a mirror, with no reflection at its front, absorbs 4.7 by direct transitions. With only the radiative loss of a perfect absorber with that gap, a film's efficiency would be 7.1%.", "Spin–orbit coupling, which is left out, narrows the least direct gap by 0.58 eV, and may move the onsets by as much. A solar cell's efficiency could be far from this one."]}, "run_times": {"this_property": ["HSE06 single point with band energies (6 atoms, 54 k-points, bands at 6 k-points): 11 s on 16 vCPUs (AMD EPYC).", "r²SCAN+rVV10 single point with independent-particle optics, 2 runs (6 atoms, 80 k-points): 22 s (1 k-point for the optics, 24 empty bands) and 3.6 min (50 empty bands, k·p interpolation between the k-points) on 4 vCPUs (Intel Xeon).", "Together these used 19 vCPU-minutes."]}}